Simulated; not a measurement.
{"formula": "Na2CdGe2Se6", "space_group": "Cc", "property": "the gap in a hybrid whose exact exchange follows the crystal's screening at every distance", "method": {"name": "a range-separated dielectric-dependent hybrid, starting from the crystal as relaxed in r²SCAN+rVV10", "program": "dft", "run_in": "DD-RSH-CAM with spin–orbit coupling", "in_general": "DD-RSH-CAM (Chen et al., 2018, Phys. Rev. Materials 2, 073803) has full exact exchange at short range, and at long range a share 1/ε∞, by r²SCAN. Elements beyond Ni bring spin–orbit coupling, except beside some lanthanides. Zero-point motion is omitted. On 37 semiconductors without O or Cu, at measured cells, its mean error was 0.16 eV, and plain HSE06's 0.22. Many oxides' gaps are 0.5 to 1 eV too wide. The DFT code gives the permittivity, the screening and the levels. Our own scripts fit the range, and find the band edges, taking levels between the k-mesh's points from a like hybrid of shorter range."}, "structure": {"cell": {"a": 7.542, "b": 13.22, "c": 12.11, "beta": 98.49}, "sites": [["Na", "4a", 0, 0.0042, 0], ["Na", "4a", 0.1095, 0.3009, 0.633], ["Cd", "4a", 0.1692, 0.2515, 0.2906], ["Ge", "4a", 0.0483, 0.3599, 0.0106], ["Ge", "4a", 0.3589, 0.0228, 0.7623], ["Se", "4a", 0.0892, 0.0581, 0.2732], ["Se", "4a", 0.1279, 0.4333, 0.8438], ["Se", "4a", 0.3158, 0.3449, 0.1322], ["Se", "4a", 0.3433, 0.1884, 0.8182], ["Se", "4a", 0.3755, 0.2865, 0.4835], ["Se", "4a", 0.3898, 0.0034, 0.0697]], "relaxed_in": "r²SCAN+rVV10", "starting_structure": "a measured one from the Crystallography Open Database"}, "values": {"band_gap_by_DD-RSH-CAM_in_eV": 3.06, "excess_of_the_least_direct_gap_over_the_band_gap_by_DD-RSH-CAM_in_eV": 0, "electronic_permittivity_by_r²SCAN": 5.41, "inverse_range_of_the_screening_in_Å⁻¹": 1.14}, "notes_on_the_results": {"notes": ["The DFT code calculated the crystal as relaxed in r²SCAN+rVV10, with no atom moved, and made its orbitals self-consistent in the dielectric-dependent hybrid DD-RSH-CAM. Here its share of exact exchange falls from 100% at short range to 18.5% at long range, and the rest is PBE's. The share is half way down when two electrons are 0.42 Å apart.", "The share at long range is the inverse of the electronic permittivity, which by perturbation theory in r²SCAN is 5.41, the mean of the principal values 5.12, 5.51 and 5.60.", "The inverse range, μ = 1.14 Å⁻¹, is fitted to the screening, as calculated at 1358 wavevectors in the random-phase approximation on r²SCAN's bands.", "Band gap in DD-RSH-CAM, with spin–orbit coupling: 3.06 eV, direct, at Γ. Without the coupling the band gap is 3.12 eV. The change that the coupling makes was found on a coarser k-mesh."]}, "run_times": {"this_calculation": ["r²SCAN DFPT permittivity and Born charges with their ground state (22 atoms, 24 k-points, further k-points of its own for the field's response): 66 s on 16 vCPUs (AMD EPYC).", "RPA@r²SCAN dielectric matrix at one q-point with its ground state (22 atoms, 1 k-point, 2,491 empty bands, 100 eV screening cutoff): 86 s on 16 vCPUs (Intel Xeon).", "DD-RSH-CAM single point (22 atoms, 18 k-points): 4.4 min on 32 vCPUs (Intel Xeon).", "DD-RSH-CAM single point (22 atoms, 12 k-points): 3.2 min on 16 vCPUs (AMD EPYC).", "DD-RSH-CAM's screened stand-in single point with band energies (22 atoms, 18 k-points, bands at 4 k-points): 4.3 min on 32 vCPUs (Intel Xeon).", "DD-RSH-CAM's screened stand-in single point with band energies (22 atoms, 12 k-points, bands at 4 k-points): 6.3 min on 16 vCPUs (Intel Xeon).", "r²SCAN+SOC single point with band energies (22 atoms, 12 k-points, with a search for the band edges over many further k-points): 1.8 min on 16 vCPUs (AMD EPYC).", "DD-RSH-CAM+SOC single point (22 atoms, 12 k-points): 20 min on 32 vCPUs (Intel Xeon).", "DD-RSH-CAM's screened stand-in+SOC single point with band energies (22 atoms, 12 k-points, bands at 2 k-points): 3.2 h on 8 vCPUs (Intel Xeon).", "Together these used 44 vCPU-hours."]}}